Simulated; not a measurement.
{"formula": "PrZr2F11", "space_group": "Ibam", "property": "elastic stiffness", "method": {"name": "r²SCAN, from the stresses under strains of about 1% with the atoms relaxed, at 0 K", "program": "our DFT code", "known_error": "In our tests of r²SCAN on semiconductors and insulators without moments, the bulk modulus was typically 6% from the measured one (167 crystals), and the shear modulus 4%, mostly too high (57)."}, "notes": ["The constants are the independent ones, in Voigt's notation, with x along a and y in the plane of a and b.", "The first three moduli are a polycrystal's, as Hill's means of Reuss's and Voigt's bounds, and they give the sound speeds and the Debye temperature. The hydrostatic bulk modulus is a single crystal's, in the limit of zero pressure. The minimum conductivity is Cahill's estimate of what vibrations alone would carry in the same solid fully disordered, at high temperature, and isn't the crystal's.", "An elastically stable crystal can still have unstable vibrations.", "With 4f held in the core, any softening from those electrons' order or their response to a strain is left out. In our tests on 19 such crystals of trivalent lanthanides, eight of them elements, the bulk modulus was typically 4% from the measured one.", "The remaining notes are on the crystal's structure and ground state.", "Pr is calculated as trivalent, with its 4f electrons held in the core, so their moment and levels are left out. Its PAW file is pslibrary's, regenerated with an added f projector that was set by agreement with VASP.", "Pr's filled 4f level can really lie above the anions' bands, and narrow the gap greatly.", "The gap in r²SCAN is usually too narrow, unless a real 4f level lies inside it."], "structure": {"cell": {"a": 7.801, "b": 10.098, "c": 11.017}, "sites": [["Pr", "4a", 0, 0, 0.25], ["Zr", "8j", 0.1329, 0.3193, 0], ["F", "4d", 0.5, 0, 0], ["F", "8j", 0.13, 0.7193, 0], ["F", "16k", 0.1028, 0.1858, 0.1365], ["F", "16k", 0.2353, 0.0766, 0.3714]], "relaxed_in": "r²SCAN", "starting_structure": "a measured one from the Crystallography Open Database"}, "values": {"bulk_modulus_GPa": 88.2, "shear_modulus_GPa": 47.4, "young_modulus_GPa": 121, "poisson_ratio": 0.27, "elastically_stable": true, "elastic_constants_GPa": {"C11": 194, "C12": 68.9, "C13": 50.6, "C22": 162, "C23": 68.6, "C33": 99.5, "C44": 43.4, "C55": 52.1, "C66": 63.9}, "density_g_per_cm3": 4.07, "hydrostatic_bulk_modulus_GPa": 84.0, "bulk_modulus_bounds_GPa": [84.0, 92.4], "shear_modulus_bounds_GPa": [45.1, 49.7], "universal_anisotropy_index": 0.6, "bulk_over_shear_modulus": 1.86, "young_moduli_along_x_y_z_GPa": [158, 108, 67.6], "linear_compressibilities_along_x_y_z_per_TPa": [2.52, 1.96, 7.41], "longitudinal_sound_speed_km_per_s": 6.1, "transverse_sound_speed_km_per_s": 3.41, "mean_sound_speed_km_per_s": 3.8, "debye_temperature_K": 453, "minimum_lattice_thermal_conductivity_W_per_m_K": 1.2}, "ground_state": {"method": "r²SCAN", "program": "our DFT code", "energy_above_hull_meV_per_atom": 10, "magnetic_order_without_4f_moments": "none"}, "run_times": {"this_property": ["Our DFT code, r²SCAN relaxation in a fixed cell for the elastic constants, 7 runs (28 atoms, 45 k-points): from 10 s (2 steps) to 35 s (6 steps) on 16 vCPUs, summing to 2.7 min."]}}